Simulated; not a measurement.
{"formula": "SrAg2Ga", "space_group": "Pnma", "property": "relaxed structure and formation energy", "method": {"name": "r²SCAN", "program": "dft", "known_error": "On alloys and other crystals with few anions or none in our tests, it missed measured formation enthalpies by 0.05 eV per atom and volumes by 1.5% on average. Its competing phases and elements may have used any of our builds. Put on one zero, their energies agreed within 0.13 meV per atom in nine of ten, but about one magnetic run in fifty ended in another state."}, "notes": ["A learned potential took the relaxation's first steps, and DFT finished it. No distortion of lower symmetry was looked for, except any that an order of spins or orbitals brings, so the crystal may be unstable against one.", "The hull is built from a list of measured and predicted phases of these elements, in the same method. Most of those were relaxed by a learned potential and then loosely by DFT, which in a few left the potential's cell as it was.", "In our tests the cohesive energies of 22 transition metals missed by 0.4 eV per atom on average, and a compound carries its elements' errors in proportion.", "The states at the Fermi level are averaged over about 0.1 eV.", "The formation energy is relative to fcc Sr (ferromagnetic in r²SCAN, unlike the real metal; the moments lower that metal by about 8 meV per Sr atom), fcc Ag and α-Ga."], "caution": "Some of these results are doubtful; see the notes after them.", "structure": {"cell": {"a": 8.119, "b": 7.324, "c": 6.084}, "sites": [["Sr", "4c", 0.03, 0.25, 0.1402], ["Ag", "8d", 0.173, 0.057, 0.5902], ["Ga", "4c", 0.3699, 0.25, 0.8579]], "relaxed_in": "r²SCAN", "before_relaxation": {"source": "a calculated one from the Alexandria database", "space_group": "Pnma", "cell": {"a": 8.113, "b": 7.498, "c": 6.106}, "sites": [["Sr", "4c", 0.0294, 0.25, 0.1378], ["Ag", "8d", 0.1752, 0.0571, 0.5917], ["Ga", "4c", 0.3727, 0.25, 0.8626]]}}, "values": {"formation_energy_eV_per_atom": -0.303, "energy_above_hull_meV_per_atom": 49, "cohesive_energy_eV_per_atom": 2.9, "band_gap_eV": 0.0, "states_at_fermi_level_per_eV_per_atom": 0.32, "unenhanced_sommerfeld_coefficient_mJ_per_K2_per_mol_of_atoms": 0.76, "density_g_per_cm3": 6.85, "volume_Å3_per_atom": 22.61, "magnetic_order": "none", "dimensions_of_bonding": 3, "is_polar": false, "nearest_neighbours_Å": {"Ag–Ga": 2.68, "Sr–Ag": 3.23}, "neighbours": {"Sr": "10 Ag at 3.23 to 3.81 Å, 3 Ga (1 at 3.25, 1 at 3.30 and 1 at 3.32 Å) and 2 Sr at 4.07 Å [2 more Ga at 3.98 Å]", "Ag": "3 Ga (2 at 2.68 and 1 at 2.86 Å), 4 Ag (1 at 2.83, 1 at 3.13 and 2 at 3.39 Å) and 5 Sr at 3.23 to 3.81 Å [distorted anticuboctahedron]", "Ga": "6 Ag (4 at 2.68 and 2 at 2.86 Å) and 3 Sr (1 at 3.25, 1 at 3.30 and 1 at 3.32 Å)"}, "lowest_mixture_of_other_formulas": [{"formula": "SrAg5", "space_group": "P6/mmm", "share_of_atoms": 0.5, "formation_energy_eV_per_atom": -0.181, "structure_is_from": "the Materials Project"}, {"formula": "SrGa2", "space_group": "P6/mmm", "share_of_atoms": 0.375, "formation_energy_eV_per_atom": -0.602, "structure_is_from": "the Materials Project"}, {"formula": "SrAg2", "space_group": "Imma", "share_of_atoms": 0.125, "formation_energy_eV_per_atom": -0.287, "structure_is_from": "the Materials Project"}], "energy_above_that_mixture_meV_per_atom": 49}, "notes_on_the_results": {"notes": ["Learned potentials relaxed some other structures of this formula and put them higher, and DFT didn't calculate them, so one may still be lower. The nearest is in space group R-3m, and is estimated to lie about 40 meV per atom higher.", "The relaxed crystal is itself among the listed phases, one from Alexandria.", "No lower state came from starting with parallel or opposed spins."]}, "run_times": {"relaxation_and_ground_state": ["The learned potential PET-MAD, first guess at the structure, which DFT may not use (16 atoms): 12 s on 4 vCPUs (Intel Xeon).", "r²SCAN single point, 6 runs (16 atoms): from 14 s (108 k-points, light settings) to 54 s (240 k-points) on 4 vCPUs, summing to 2.7 min.", "r²SCAN single point, 6 runs (spin-polarised, light settings): from 9 s (16 atoms, 96 k-points) to 33 s (32 atoms, 48 k-points) on 16 vCPUs (AMD EPYC), summing to 2.3 min.", "r²SCAN relaxation (16 atoms, 120 k-points, 6 steps): 43 s on 4 vCPUs (AMD EPYC 9R45).", "r²SCAN single point with band energies (16 atoms, 120 k-points, bands at 142 k-points): 20 s on 16 vCPUs (AMD EPYC).", "Together these used 56 vCPU-minutes."]}}